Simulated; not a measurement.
{"formula": "Hf6MnSn2", "space_group": "P-62m", "property": "magnetic moments under pressure", "method": {"name": "r²SCAN, from cells of slightly less and more volume with the shape and atoms relaxed, at 0 K", "program": "dft", "known_error": "In our tests of r²SCAN on three strongly magnetic metals, the net moment's fall with pressure was within 12% of the measured one in two of them, but three times too small in YFe₂, and in 29 crystals whose d ln m/d ln V was 1 or more, another meta-GGA found no magnetic order in half, and typically differed by a factor of two in the rest."}, "notes": ["The values leave out spin–orbit coupling.", "The remaining notes are on the crystal's structure and ground state.", "r²SCAN can give a metal moments that are too large, or that the real one lacks, and can choose the wrong order."], "structure": {"cell": {"a": 7.721, "c": 3.68}, "sites": [["Hf", "3f", 0.3916, 0, 0], ["Hf", "3g", 0.7576, 0, 0.5], ["Mn", "1a", 0, 0, 0], ["Sn", "2d", "1/3", "2/3", 0.5]], "relaxed_in": "r²SCAN", "starting_structure": "a calculated one from the Open Quantum Materials Database"}, "values": {"log_moment_slope_with_log_volume": 2.33, "hydrostatic_bulk_modulus_GPa": 105}, "ground_state": {"method": "r²SCAN", "program": "dft", "energy_above_hull_meV_per_atom": 5, "magnetic_order": "ferromagnetic"}, "notes_on_the_results": {"notes": ["With 2% less and more volume (steps of 0.02 in ln V), and the shape and atoms relaxed, in the same magnetic order, the pressure changes by +2.17 and −2.04 GPa, which is a bulk modulus of 105 GPa. Each 1% of volume changes a by 0.08% and c by 0.83%.", "The integral of the spin density's size, which is 0.45 μB per atom, changes by −5.00% when squeezed and by +4.32% when stretched, so d ln m/d ln V is 2.33. The net moment changes by −0.120 and +0.077 μB per formula unit."]}, "run_times": {"this_property": ["r²SCAN relaxation in a fixed cell, 7 runs (9 atoms, 686 k-points, spin-polarised): from 28 s (2 steps) to 1.8 min (4 steps) on 16 vCPUs, summing to 7.8 min."]}}